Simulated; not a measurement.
{"series": "Selective deposition: B₂H₆ [diborane] on each surface", "what_changes": "the surface", "about": "These values are gathered from the members' own records, and the series may have further members that aren't given here. A pair of members is compared in the methods that have both. The methods disagree on it if two put it in opposite orders, each by more than any stated margin, and it's otherwise too close to tell if one is within that margin. Signs are counted likewise. A percentage is null where the mean size is within the margin. Agreement between methods doesn't show that they're right.", "quantities": [{"quantity": "the whole molecule's adsorption energy, in eV", "methods_and_checks": ["Plane-wave PAW DFT on slabs in the DFT code. Learned potentials proposed the structures, r²SCAN+rVV10 converged them, and any other method is a single point on those. Energies have no zero-point terms. The fastest of the searched reactions is taken for each member, by transition-state theory at 250 °C and 10 Pa, so its sort can change along the series. No rate can exceed the gas's collisions with a site. A star marks what is bound to the surface, and an amorphous face is one small patch, whose sites may not be typical. A product can fall back until its by-product leaves, or until a further step uses it up, which is assumed to take a second. An H atom that splits off an arriving molecule on a metal is assumed not to return. This method's transition states missed our check against measurements: r²SCAN+rVV10 put 18 of 19, mostly of small molecules on silicon and metals, lower against the gas than experiments do, and was off by 0.38 eV on average (76% of their mean size, or 3.7 decades in a rate at 250 °C), and rev-vdW-DF2 by 0.30 eV (59%). A second check judged r²SCAN+rVV10's mean errors by pass marks that we fixed beforehand. Its measurements are mostly of small molecules, and its desorptions mostly of weakly bound ones, near 200 K. The 55 free-energy barriers to desorption from metals were 22% off, mostly too high, which passes, but is no better than guessing one value for all (rev-vdW-DF2 was 30% off, mostly too low, and misses). Without Au and Ag r²SCAN+rVV10's error is 32%, which would miss. The 31 on bare oxides and graphite were 18% off, which passes (rev-vdW-DF2 was 29% off, and misses). The 20 prefactors of desorption were 1.5 decades off, mostly too high, which only just passes, but is no better than guessing one value for all. The 16 free-energy barriers to a first reaction on metals were 26% off, mostly too low, which misses (rev-vdW-DF2 was 26% off, mostly too low, and misses). The 14 free-energy barriers to a layer's decomposition on metals were 51% off, mostly too high, which misses, and is no better than guessing one value for all (rev-vdW-DF2 was 50% off, and misses). The worst was four times too high, in a perfect layer that left its fragments no free site, and 3 more layers gave no value. The 10 chances that a precursor reacts at a collision were 4.2 decades off, too high in 8, which misses, and is no better than guessing one value for all (rev-vdW-DF2 was 4.0 decades off, too high in 8, and misses). About half of those references are our estimates from the dose that saturates a face, whereas the calculation is for its best site. The 12 chances that H₂ or CH₄ reacts at a collision with a metal were 1.6 decades off, too high in 12, which passes (rev-vdW-DF2 was 1.0 decades off, too high in 10, and passes). The 43 full layers' densities were 27% off, which misses. On metals the outcome was right for 42 of 43 molecules that react on heating, and 18 of 27 that leave whole, which misses. Another 5 of its slowest cases hadn't ended. No rate was checked for a precursor of Mo, Ru or Hf, on a native oxide, or for any precursor on a layer. These are calculated steps on ideal slabs, and no forecast of whether or where a film grows, even where the methods agree. A rule that we built on such steps called 22 of 50 published cases of selective deposition rightly (44%), where always saying “no selectivity” gets 25."], "members": [{"member": "Ge(100)-(2×1), with one H on each dimer atom", "note": "Our H-terminated Ge(100) is taken to keep all its H, but a dimer's loss of H₂ costs only 1.3 eV on average in r²SCAN+rVV10. So a hot face has some bare dimers, whose reactions are left out, and can outweigh those that are given.", "r²SCAN+rVV10": -0.2, "rev-vdW-DF2": -0.2, "optB88-vdW": -0.27, "HSE06-D3(BJ)": -0.28, "ωB97M-V": -0.27}, {"member": "Si(100)-(2×1), with one Cl on each dimer atom", "r²SCAN+rVV10": -0.19, "rev-vdW-DF2": -0.17, "optB88-vdW": -0.25, "HSE06-D3(BJ)": -0.2}, {"member": "Si(100)-(2×1), with one H on each dimer atom", "note": "Our H-terminated Si(100) is taken to keep all its H, but a dimer's loss of H₂ costs only 2.2 eV on average in r²SCAN+rVV10. So a hot face has some bare dimers, whose reactions are left out, and can outweigh those that are given.", "r²SCAN+rVV10": -0.18, "rev-vdW-DF2": -0.2, "optB88-vdW": -0.27, "HSE06-D3(BJ)": -0.26, "ωB97M-V": -0.26}, {"member": "Si(110), with one H on each top Si atom", "r²SCAN+rVV10": -0.18, "rev-vdW-DF2": -0.2, "optB88-vdW": -0.26, "HSE06-D3(BJ)": -0.23, "ωB97M-V": -0.23}, {"member": "Si₀.₅Ge₀.₅(100)-(2×1), with one H on each dimer atom", "note": "Our H-terminated SiGe(100) is taken to keep all its H, but a dimer's loss of H₂ costs only 1.7 eV on average in r²SCAN+rVV10. So a hot face has some bare dimers, whose reactions are left out, and can outweigh those that are given.", "r²SCAN+rVV10": -0.2, "rev-vdW-DF2": -0.2, "optB88-vdW": -0.28, "HSE06-D3(BJ)": -0.27, "ωB97M-V": -0.27}, {"member": "amorphous Al₂O₃ with 7.2 OH per nm²", "note": "One of the face's protons moved to, or well towards, another atom under the bound molecule. The binding includes that, and no barrier to it was searched for.", "r²SCAN+rVV10": -0.53, "rev-vdW-DF2": -0.45, "optB88-vdW": -0.57, "HSE06-D3(BJ)": -0.57, "ωB97M-V": -0.56}, {"member": "amorphous SiO₂ with 4.1 OH per nm²", "r²SCAN+rVV10": -0.38, "rev-vdW-DF2": -0.39, "optB88-vdW": -0.52, "HSE06-D3(BJ)": -0.44, "ωB97M-V": -0.41}, {"member": "amorphous Si₂N₂O with 1.7 NH₂, 3.4 OH and 3.4 NH per nm²", "r²SCAN+rVV10": -0.38, "rev-vdW-DF2": -0.35, "optB88-vdW": -0.45, "HSE06-D3(BJ)": -0.41, "ωB97M-V": -0.42}, {"member": "amorphous Si₃N₄ with 4.3 NH₂ and 4.3 NH per nm²", "r²SCAN+rVV10": -0.39, "rev-vdW-DF2": -0.37, "optB88-vdW": -0.48, "HSE06-D3(BJ)": -0.45, "ωB97M-V": -0.43}, {"member": "bare Ge(100), with buckled dimers (p(2×2))", "note": "Scissions were searched for within a row of dimers. One across the trough between two rows is given only if a pose fell that way, and its top might be lower, as one molecule's was by 0.25 eV.", "r²SCAN+rVV10": -0.38, "rev-vdW-DF2": -0.32, "optB88-vdW": -0.38, "HSE06-D3(BJ)": -0.46}, {"member": "bare Si₀.₅Ge₀.₅(100), with buckled dimers (p(2×2))", "note": "Scissions were searched for within a row of dimers. One across the trough between two rows is given only if a pose fell that way, and its top might be lower, as one molecule's was by 0.25 eV.", "r²SCAN+rVV10": -0.41, "rev-vdW-DF2": -0.35, "optB88-vdW": -0.41, "HSE06-D3(BJ)": -0.49}, {"member": "dried amorphous SiO₂, with strained, exposed Si and 1.4 free OH per nm²", "r²SCAN+rVV10": -0.38, "rev-vdW-DF2": -0.39, "optB88-vdW": -0.52, "HSE06-D3(BJ)": -0.45, "ωB97M-V": -0.41}, {"member": "methylated amorphous SiO₂ (a model of SiOCH), with 2.8 Si–CH₃ and 1.4 OH per nm²", "r²SCAN+rVV10": -0.39, "rev-vdW-DF2": -0.4, "optB88-vdW": -0.55, "HSE06-D3(BJ)": -0.47, "ωB97M-V": -0.44}]}, {"quantity": "the energy of the fastest reaction's top, from the reactants, in eV", "methods_and_checks": ["Plane-wave PAW DFT on slabs in the DFT code. Learned potentials proposed the structures, r²SCAN+rVV10 converged them, and any other method is a single point on those. Energies have no zero-point terms. The fastest of the searched reactions is taken for each member, by transition-state theory at 250 °C and 10 Pa, so its sort can change along the series. No rate can exceed the gas's collisions with a site. A star marks what is bound to the surface, and an amorphous face is one small patch, whose sites may not be typical. A product can fall back until its by-product leaves, or until a further step uses it up, which is assumed to take a second. An H atom that splits off an arriving molecule on a metal is assumed not to return. This method's transition states missed our check against measurements: r²SCAN+rVV10 put 18 of 19, mostly of small molecules on silicon and metals, lower against the gas than experiments do, and was off by 0.38 eV on average (76% of their mean size, or 3.7 decades in a rate at 250 °C), and rev-vdW-DF2 by 0.30 eV (59%). A second check judged r²SCAN+rVV10's mean errors by pass marks that we fixed beforehand. Its measurements are mostly of small molecules, and its desorptions mostly of weakly bound ones, near 200 K. The 55 free-energy barriers to desorption from metals were 22% off, mostly too high, which passes, but is no better than guessing one value for all (rev-vdW-DF2 was 30% off, mostly too low, and misses). Without Au and Ag r²SCAN+rVV10's error is 32%, which would miss. The 31 on bare oxides and graphite were 18% off, which passes (rev-vdW-DF2 was 29% off, and misses). The 20 prefactors of desorption were 1.5 decades off, mostly too high, which only just passes, but is no better than guessing one value for all. The 16 free-energy barriers to a first reaction on metals were 26% off, mostly too low, which misses (rev-vdW-DF2 was 26% off, mostly too low, and misses). The 14 free-energy barriers to a layer's decomposition on metals were 51% off, mostly too high, which misses, and is no better than guessing one value for all (rev-vdW-DF2 was 50% off, and misses). The worst was four times too high, in a perfect layer that left its fragments no free site, and 3 more layers gave no value. The 10 chances that a precursor reacts at a collision were 4.2 decades off, too high in 8, which misses, and is no better than guessing one value for all (rev-vdW-DF2 was 4.0 decades off, too high in 8, and misses). About half of those references are our estimates from the dose that saturates a face, whereas the calculation is for its best site. The 12 chances that H₂ or CH₄ reacts at a collision with a metal were 1.6 decades off, too high in 12, which passes (rev-vdW-DF2 was 1.0 decades off, too high in 10, and passes). The 43 full layers' densities were 27% off, which misses. On metals the outcome was right for 42 of 43 molecules that react on heating, and 18 of 27 that leave whole, which misses. Another 5 of its slowest cases hadn't ended. No rate was checked for a precursor of Mo, Ru or Hf, on a native oxide, or for any precursor on a layer. These are calculated steps on ideal slabs, and no forecast of whether or where a film grows, even where the methods agree. A rule that we built on such steps called 22 of 50 published cases of selective deposition rightly (44%), where always saying “no selectivity” gets 25."], "members": [{"member": "Ge(100)-(2×1), with one H on each dimer atom", "note": "Ge–H* + B₂H₆ → Ge–B₂H₅* + H₂. A stretch of its way has no located saddle, and a higher one may lie there. Its saddle is very loose, or another motion's. Our H-terminated Ge(100) is taken to keep all its H, but a dimer's loss of H₂ costs only 1.3 eV on average in r²SCAN+rVV10. So a hot face has some bare dimers, whose reactions are left out, and can outweigh those that are given.", "r²SCAN+rVV10": 1.07, "rev-vdW-DF2": 1.06, "optB88-vdW": 1.05, "HSE06-D3(BJ)": 0.99, "ωB97M-V": 1.21}, {"member": "Si(100)-(2×1), with one Cl on each dimer atom", "note": "Cl* + B₂H₆ → H* + B₂H₅Cl.", "r²SCAN+rVV10": 1.68, "rev-vdW-DF2": 1.6, "optB88-vdW": 1.61, "HSE06-D3(BJ)": 1.66, "ωB97M-V": 1.85}, {"member": "Si(100)-(2×1), with one H on each dimer atom", "note": "Si–H* + B₂H₆ → Si–B₂H₅* + H₂. Another proposed path, which might be lower, came to nothing in DFT. Our H-terminated Si(100) is taken to keep all its H, but a dimer's loss of H₂ costs only 2.2 eV on average in r²SCAN+rVV10. So a hot face has some bare dimers, whose reactions are left out, and can outweigh those that are given.", "r²SCAN+rVV10": 1.26, "rev-vdW-DF2": 1.21, "optB88-vdW": 1.26, "HSE06-D3(BJ)": 1.19, "ωB97M-V": 1.56}, {"member": "Si(110), with one H on each top Si atom", "note": "Si–H* + B₂H₆ → Si–B₂H₅* + H₂. Another proposed path, which might be lower, came to nothing in DFT.", "rev-vdW-DF2": 1.49, "optB88-vdW": 1.55, "HSE06-D3(BJ)": 1.47, "ωB97M-V": 1.86}, {"member": "Si₀.₅Ge₀.₅(100)-(2×1), with one H on each dimer atom", "note": "Ge–H* + B₂H₆ → Ge–B₂H₅* + H₂. Our H-terminated SiGe(100) is taken to keep all its H, but a dimer's loss of H₂ costs only 1.7 eV on average in r²SCAN+rVV10. So a hot face has some bare dimers, whose reactions are left out, and can outweigh those that are given.", "r²SCAN+rVV10": 1.06, "rev-vdW-DF2": 1.04, "optB88-vdW": 1.04, "HSE06-D3(BJ)": 0.98, "ωB97M-V": 1.19}, {"member": "amorphous Al₂O₃ with 7.2 OH per nm²", "note": "O–H* + B₂H₆ → O–B₂H₅* + H₂. One of its bonds parts where no saddle was located, so its saddle is that of another stage. Another reaction is quicker, but mostly turns back (B₂H₆ → B₂H₆*, with new covalent bonds). One of the face's protons moved to, or well towards, another atom under the bound molecule. The binding includes that, and no barrier to it was searched for.", "r²SCAN+rVV10": 0.29, "rev-vdW-DF2": 0.31, "optB88-vdW": 0.18, "HSE06-D3(BJ)": 0.34, "ωB97M-V": 0.38}, {"member": "amorphous SiO₂ with 4.1 OH per nm²", "note": "O–H* + B₂H₆ → O–BH₂* + BH₃* + H₂, with further changes of bonds. Bonds other than its own changed too, and the energies include that.", "r²SCAN+rVV10": 0.51, "rev-vdW-DF2": 0.53, "optB88-vdW": 0.46, "HSE06-D3(BJ)": 0.51, "ωB97M-V": 0.56}, {"member": "amorphous Si₂N₂O with 1.7 NH₂, 3.4 OH and 3.4 NH per nm²", "note": "O–H* + B₂H₆ → O–BH₂* + BH₃* + H₂, with further changes of bonds. Another proposed path, which might be lower, came to nothing in DFT. Bonds other than its own changed too, and the energies include that.", "r²SCAN+rVV10": 0.46, "rev-vdW-DF2": 0.45, "optB88-vdW": 0.4, "HSE06-D3(BJ)": 0.45, "ωB97M-V": 0.53}, {"member": "amorphous Si₃N₄ with 4.3 NH₂ and 4.3 NH per nm²", "note": "B₂H₆ → B₂H₆*, with new covalent bonds.", "r²SCAN+rVV10": -0.29, "rev-vdW-DF2": -0.28, "optB88-vdW": -0.37, "HSE06-D3(BJ)": -0.33, "ωB97M-V": -0.27}, {"member": "bare Ge(100), with buckled dimers (p(2×2))", "note": "B₂H₆ → B₂H₅* + H*. Scissions were searched for within a row of dimers. One across the trough between two rows is given only if a pose fell that way, and its top might be lower, as one molecule's was by 0.25 eV.", "r²SCAN+rVV10": 0.18, "rev-vdW-DF2": 0.3, "optB88-vdW": 0.32, "HSE06-D3(BJ)": 0.18}, {"member": "bare Si₀.₅Ge₀.₅(100), with buckled dimers (p(2×2))", "note": "B₂H₆ → B₂H₅* + H*. Scissions were searched for within a row of dimers. One across the trough between two rows is given only if a pose fell that way, and its top might be lower, as one molecule's was by 0.25 eV.", "r²SCAN+rVV10": -0.27, "rev-vdW-DF2": -0.15, "optB88-vdW": -0.17, "HSE06-D3(BJ)": -0.32}, {"member": "dried amorphous SiO₂, with strained, exposed Si and 1.4 free OH per nm²", "note": "B₂H₆ → B₂H₅* + H*, in which further bonds part too, opening one of the face's Si–O bonds. Bonds other than its own changed too, and the energies include that.", "r²SCAN+rVV10": 0.17, "rev-vdW-DF2": 0.19, "optB88-vdW": 0.12, "HSE06-D3(BJ)": 0.15, "ωB97M-V": 0.3}, {"member": "methylated amorphous SiO₂ (a model of SiOCH), with 2.8 Si–CH₃ and 1.4 OH per nm²", "note": "O–H* + B₂H₆ → O–BH₂* + BH₃* + H₂, with further changes of bonds. Bonds other than its own changed too, and the energies include that.", "r²SCAN+rVV10": 0.7, "rev-vdW-DF2": 0.73, "optB88-vdW": 0.62, "HSE06-D3(BJ)": 0.71, "ωB97M-V": 0.71}]}, {"quantity": "the fastest reaction's barrier from the bound molecule, in eV"}, {"quantity": "the fastest reaction's effective free-energy barrier G at 250 °C and 10 Pa, in eV, such that its rate for a site is (kT/h) exp(−G/kT)"}]}